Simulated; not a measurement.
{"formula": "Sc4MgZn5", "space_group": "P4/mmm", "property": "optical response and colour of a metal", "method": {"name": "r²SCAN", "program": "dft", "known_error": "In our tests on 21 metals, its reflectance near 633 nm missed the measured one by 4 percentage points in the median, but by 19 to 28 in copper, TiN and AuAl₂, and in an earlier test by 38 in VN."}, "notes": ["The spectrum is that of independent particles, without local fields or spin–orbit coupling. The free electrons' damping isn't calculated, but taken as 0.1 eV. The transitions between bands are smeared by 0.1 eV, and their lifetimes, which would smooth peaks and dips, are left out.", "A reflectance is a flat surface's at normal incidence, and the colour is that of its mirror reflection in daylight. They and ε are means over polarisations. The film is free-standing and has that mean ε, and the sunlight is AM1.5G. The sphere is far smaller than the wavelength, and a value for a range is a mean over photon energy.", "The lowest plasmon is taken as the first energy at which ε₁ rises through zero with an ε₂ under 2, or under 5 if that zero is sharp. The strongest peak of energy loss can lie far higher. Over 8 eV ε₁ often grazes zero, so the plasmon can be many eV wide, and another zero could have counted. Its energy hasn't been tested against measurement."], "values": {"unscreened_plasma_energy_of_free_electrons_eV": 3.77, "least_unscreened_plasma_energy_over_polarisations_eV": 3.16, "polarisation_of_plasmon_and_onset": "across c", "lowest_plasmon_eV": 13.16, "interband_onset_eV": null, "reflectance_percent": {"450 nm": 50, "550 nm": 53, "633 nm": 56, "650 nm": 56}, "permittivity_at_633_nm": {"ε1": -3.0, "ε2": 19}, "interband_ε2": {"0.5 eV": 51, "0.75 eV": 31, "1 eV": 26, "1.25 eV": 22, "1.5 eV": 26, "2 eV": 18, "3 eV": 11, "5 eV": 6.5}, "plasmonic_quality_−ε1/ε2_at_633_nm": 0.16, "colour_CIELAB": {"L*": 78, "a*": 1, "b*": 3, "C*": 3}, "sunlight_absorbed_by_an_opaque_piece_percent": 43, "daylight_through_a_10_nm_film_percent": 27, "width_of_hyperbolic_range_eV": 0.0, "absorption_of_a_small_sphere_in_water_um2_per_um3": {"400 to 700 nm": 18, "700 to 1350 nm": 5.7}, "mean_interband_ε2_from_800_to_2500_nm": 29}, "structure": {"cell": {"a": 3.317, "c": 16.591}, "sites": [["Sc", "2g", 0, 0, 0.199], ["Sc", "2g", 0, 0, 0.3993], ["Mg", "1a", 0, 0, 0], ["Zn", "1d", 0.5, 0.5, 0.5], ["Zn", "2h", 0.5, 0.5, 0.0992], ["Zn", "2h", 0.5, 0.5, 0.3002]], "relaxed_in": "r²SCAN", "starting_structure": "a calculated one from the Alexandria database"}, "ground_state": {"method": "r²SCAN", "program": "dft", "energy_above_hull_meV_per_atom": 31, "magnetic_order": "none"}, "notes_on_the_results": {"notes": ["The free electrons' plasma energy is 3.77 eV (4.0 across c and 3.2 along c). The plasmon is given for light polarised across c, where the crystal conducts best. That polarisation's ε₁ first rises through zero at 1.25 eV, but with an ε₂ of 24 that is too damped to count as a plasmon. The lowest zero that is sharp, or has little loss, is the plasmon at 13.16 eV.", "For light polarised across c, the ε₂ of the transitions between bands is already over 1 at 0.3 eV, the lowest energy that is looked at, so no onset is given. A clear window, in which it stays under 1 just above the plasmon, is looked for only where the plasmon lies under 5 eV.", "The absorption of a small sphere of it in water has no strong, clear peak between 0.5 and 5 eV, but rises to 83 μm² per μm³ by 5 eV. The sphere's plasmon needs ε₁ near −3.5 and a small ε₂.", "From 2.45 eV to 2.63 eV, ε₁ is negative for one polarisation and positive for another, and that is the widest of several such stretches. But to count as hyperbolic it has to be larger in size than ε₂ in both, and no such range is 0.05 eV wide. Within that stretch it comes nearest at 2.52 eV, where ε is −3.3 + 14i across c and 0.33 + 14i along c."]}, "run_times": {"this_property": ["r²SCAN single point with independent-particle optics (10 atoms, 324 k-points, 162-point k-mesh for the optics, 134 bands, k·p interpolation between the k-points): 69 s on 4 vCPUs (AMD EPYC)."]}}